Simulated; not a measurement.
{"formula": "TlGdSe4", "space_group": "P4/nbm", "property": "refractive index and optical absorption", "method": {"name": "r²SCAN+rVV10 by independent particles, moved to HSE06's gap, without excitons, local fields, phonons or spin–orbit coupling", "program": "dft", "known_error": "We have no test on magnets, and in our tests on 54 other crystals with direct gaps over 1.2 eV, it missed the refractive index measured below the gap by 3% on average."}, "notes": ["The onsets share the error of HSE06's gap. In our tests on 150 semiconductors to which it gave 1 to 4 eV, HSE06 missed the measured gap by 0.3 eV on average, and was up to about 1 eV too narrow in ionic ones.", "The remaining notes are on the crystal's structure and ground state.", "Without spin–orbit coupling, a narrow gap in r²SCAN+rVV10 of a compound of Sb, Te, Hg or Tl can be too wide as well as too narrow.", "r²SCAN+rVV10 can choose the wrong magnetic order, or give one to a crystal that really has none."], "structure": {"origin_choice": 2, "cell": {"a": 6.256, "c": 8.21}, "sites": [["Tl", "2a", 0.25, 0.25, 0], ["Gd", "2b", 0.25, 0.25, 0.5], ["Se", "8m", 0.1148, 0.8852, 0.2883]], "relaxed_in": "r²SCAN+rVV10", "starting_structure": "a calculated one, made by putting other elements into a structure from the Materials Project or the Crystallography Open Database and relaxing it with the learned potential PET-OMat"}, "values": {"refractive_index_at_long_wavelengths": 2.9, "electronic_permittivity": 8.43, "refractive_index_at_589_nm": 3.34, "refractive_index_at_589_nm_by_polarisation": {"across c": 3.49, "along c": 3.02}, "birefringence_at_long_wavelengths": 0.369, "birefringence_at_589_nm": 0.466, "abbe_number": null, "onset_of_direct_absorption_at_1_per_μm_eV": 2.21, "onset_above_band_gap_eV": 1.08, "onset_of_direct_absorption_at_10_per_μm_eV": 2.53, "direct_absorption_at_589_nm_per_μm": 0, "efficiency_of_an_ideal_solar_cell_0.5_μm_thick_by_direct_absorption_percent": 7.8}, "ground_state": {"method": "r²SCAN+rVV10", "program": "dft", "energy_above_hull_meV_per_atom": 0, "magnetic_order": "antiferromagnetic"}, "notes_on_the_results": {"notes": ["Every transition is moved up by 0.54 eV, which makes the least direct gap 2.12 eV, as in HSE06. The band gap in HSE06 is 1.13 eV, and without phonons nothing is absorbed between the two.", "The transition across r²SCAN+rVV10's least direct gap is weak: its Kane energy 2|p|²/m is 0.01 eV, as a mean over polarisations (0.00 across c and 0.03 along c). The first transition at that point whose mean Kane energy is 1 eV or more lies 1.46 eV higher.", "The polarisations' onsets lie close together: their spread, from where one reaches 1 per μm to where all do, is 0.05 eV.", "Up to 9 eV, the mean ε₂, smoothed by 0.1 eV, has peaks of 5.7 at 2.9 eV and 14 at 5.4 eV.", "The mean index rises by 0.4373 from 656 to 486 nm, for an Abbe number of 5.4, which doesn't count, since the crystal absorbs at or near those wavelengths.", "Sunlight (AM1.5G) offers 43.3 mA/cm² above the band gap of 1.13 eV, of which a film 500 nm thick on a mirror, with no reflection at its front, absorbs 10.6 by direct transitions. With only the radiative loss of a perfect absorber with that gap, a film's efficiency would be 7.8%. With so indirect a gap a real film also absorbs with a phonon's help, as silicon does, and could be far more efficient.", "In a magnet one shift for all transitions is crude, and those within an ion's own shell, which colour many such crystals, are missing. Local fields, which are strong in a molecule or a molecular ion, would lower the index most along its bonds, and can halve the birefringence. If p, d or f levels of Tl form a band edge, spin–orbit coupling mixes them, which can brighten a weak or forbidden transition, though not one that parity forbids. r²SCAN+rVV10 misplaces the f levels of Gd, so the transitions from or to them are unreliable."]}, "run_times": {"this_property": ["HSE06 single point with band energies (24 atoms, 16 k-points, bands at 6 k-points, spin-polarised): 1.9 min on 32 vCPUs (Intel Xeon).", "PBEsol+U single point (24 atoms, 9 k-points, spin-polarised): 15 s on 4 vCPUs (Intel Xeon).", "HSE06 single point (24 atoms, 16 k-points, spin-polarised): 72 s on 16 vCPUs (Intel Xeon).", "r²SCAN+rVV10 single point with independent-particle optics (24 atoms, 72 k-points, 353 bands, k·p interpolation between the k-points, spin-polarised): 4.4 min on 16 vCPUs (Intel Xeon).", "r²SCAN+rVV10 single point with independent-particle optics (24 atoms, 72 k-points, 1 k-point for the optics, 91 empty bands, spin-polarised): 2.5 min on 16 vCPUs (Intel Xeon).", "Together these used 3.2 vCPU-hours."]}}